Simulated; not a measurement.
{"formula": "K2NaMnCl6", "space_group": "I4/m", "property": "magnetocrystalline anisotropy and orbital moments", "method": {"name": "r²SCAN with spin–orbit coupling, in the projected form, by second variation", "program": "dft", "known_error": "Our tests hardly cover such a crystal, and so don't give its error. r²SCAN has no unique form for spins that can tilt. On 60 random magnets with small cells, in the DFT code but with older PAW data and coarser k-meshes, the spin–orbit part in its multicollinear form, which we trust less, differed from the projected form's by a median of 21%, and had the other sign for 6. In the projected form, second variation came within 10% of self-consistent runs for 56 of the 58 of those that had both."}, "notes": ["None of the insulators with first-row d³ or high-spin d⁵ ions that we set against measurement had a measured anisotropy over 0.3 meV per magnetic atom. Where the calculated one was larger, PBE and r²SCAN have differed by as much as a factor of two or three.", "The anisotropy is for 0 K, and includes the dipolar energy. We haven't tested the orbital moments against measurements.", "An element's sites are numbered as they come in the structure.", "The remaining notes are on the crystal's structure and ground state.", "In our tests on five chlorides and bromides, the gap in r²SCAN with a U was up to 1.5 eV too narrow.", "r²SCAN+U+rVV10 can choose the wrong magnetic order, or give one to a crystal that really has none."], "caution": "Some of these results are doubtful; see the notes after them.", "structure": {"cell": {"a": 6.835, "c": 10.634}, "sites": [["K", "4d", 0, 0.5, 0.25], ["Na", "2a", 0, 0, 0], ["Mn", "2b", 0, 0, 0.5], ["Cl", "4e", 0, 0, 0.2548], ["Cl", "8h", 0.2062, 0.3348, 0]], "relaxed_in": "r²SCAN+U+rVV10 (U = 1.7 eV on Mn)", "starting_structure": "a calculated one from the Open Quantum Materials Database"}, "values": {"anisotropy_constant_MJ_per_m3": 0.26, "anisotropy_energy_meV_per_magnetic_atom": 0.41, "easy_axis": "c", "direction_is_clear_of_the_known_error": null, "spin_magnetisation_T": 0.19, "orbital_moments_μB": {"spins along c": {"Mn": -0.008}, "spins along a": {"Mn": 0.005}}}, "ground_state": {"method": "r²SCAN+U+rVV10", "program": "dft", "energy_above_hull_meV_per_atom": 18, "magnetic_order": "ferromagnetic"}, "notes_on_the_results": {"notes": ["These values may be far off, even in sign, since it is an insulator whose Mn has 4 of one spin's d orbitals, and none of the other's, over 80% full.", "Spin–orbit coupling is added to the collinear state by second variation. In r²SCAN the spin moments within atomic spheres are Mn 3.64, Cl1 0.05 μB. This calculation leaves out the U, so its moments and gap differ from the ground state's. Without spin–orbit coupling, and on a rough k-mesh, the gap is about 0.7 eV.", "The easy axis comes out as c. Spins at right angles to it, along a, cost 0.41 meV per magnetic atom more, so K = 0.263 MJ/m³.", "In meV per magnetic atom, the energy along a less that along c is made of +0.40 from spin–orbit coupling in second variation and +0.01 from the dipolar fields between the atoms (without a sample's shape). Half the change in each element's spin–orbit energy is K +0.00, Na +0.00, Mn +0.49, Cl −0.09. That splits what two elements cause together equally between them, and would add up to the first part if second order were exact.", "Orbital moments are means over a site's atoms, projected on orthogonalised (Löwdin) atomic orbitals, in second variation, and positive where parallel to the atom's spin.", "The anisotropy field 2|K|/M would be 3.52 T and the hardness 3.06, but no field, magnetic hardness or energy product is given as a value where μ₀M is under 0.2 T.", "The dipolar part is summed over the spin density of the run without spin–orbit coupling. It leaves out each atom's field on itself, taking an atom to be all the points that lie nearest to it.", "In its projected form, r²SCAN sees the spin density only along the direction that is being tested, so a tilt of the spins away from that direction has no exchange field.", "The finest k-mesh has 512 points, with a smearing of 0.05 eV. The directions are compared by their free energies at that smearing. The PAW data and the cutoff, of 528 eV, are the defaults of the DFT code."]}, "run_times": {"this_property": ["r²SCAN single point (10 atoms, 4×4×4 k-mesh, spin-polarised): 10 s on 4 vCPUs (Intel Xeon).", "NumPy and SciPy, dipolar sum over the spin density: 7 s on 4 vCPUs (Intel Xeon).", "r²SCAN single point with force-theorem magnetic anisotropy, continued from the converged state (10 atoms, 4×4×4 k-mesh, 8×8×8 k-mesh for the non-self-consistent bands, spin-polarised): 56 s on 4 vCPUs (Intel Xeon).", "Together these used 4.9 vCPU-minutes."]}}